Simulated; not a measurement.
{"formula": "ScAl3N4", "space_group": "Cm", "property": "point defect", "of": {"defect": "Si on Al's site", "site": ["Al", "2a", 0.4946, 0, 0.4882]}, "method": {"name": "r²SCAN supercell at one k-point, searched from several starting structures in PBEsol, corrected for its size, and set against HSE06's band edges", "program": "VASP 6.6.1, with our DFT code for the band edges and the permittivity, and pydefect 0.10.1 for the correction", "known_error": "Twenty donors' levels were 0.15 eV from measured ones on average, but the seven deeper than 0.1 eV were 0.4 off and the worst 1.4; formation energies were 0.5 eV off for Schottky and Frenkel pairs, nearly all in halides, and a like calculation of neutral oxygen vacancies was 0.8 eV off."}, "notes": ["The remaining notes are on the crystal's structure and ground state.", "The gap in r²SCAN is typically 20 to 30% too narrow, by our tests."], "caution": "Some of these results are doubtful; see the notes after them.", "structure": {"cell": {"a": 11.564, "b": 3.205, "c": 5.596, "beta": 118.94}, "sites": [["Sc", "2a", 0, 0, 0], ["Al", "2a", 0.2402, 0, 0.8994], ["Al", "2a", 0.4946, 0, 0.4882], ["Al", "2a", 0.7479, 0, 0.4151], ["N", "2a", 0.052, 0, 0.6956], ["N", "2a", 0.3007, 0, 0.2941], ["N", "2a", 0.5628, 0, 0.2479], ["N", "2a", 0.7946, 0, 0.7943]], "relaxed_in": "r²SCAN", "starting_structure": "an ordered model of a disordered alloy, made by putting other elements into a structure from the Materials Project or the Crystallography Open Database and relaxing it with the learned potential PET-OMat"}, "values": {"host_band_gap_eV": 5.03, "stable_charges": [1, 0], "further_charges_may_be_stable": true, "transition_levels": [{"charges": "+1/0", "above_valence_band_eV": null, "below_conduction_band_eV": null}], "formation_energy_with_fermi_level_at_valence_band_top_eV": {"+1": -3.16, "0": null, "-1": 6.63}, "formation_energy_with_fermi_level_in_mid_gap_eV": -0.65, "growth_for_these_energies": {"favours_the_defect": "most", "chemical_potentials_from_elements_at_0_K_eV": {"Si": 0.0, "Al": -1.02}, "in_equilibrium_with": ["the phases into which the crystal would decompose, in its place", "elemental Si", "solid ScN from the Materials Project", "solid Si₃N₄ from the Materials Project"]}, "unpaired_electrons": {"+1": 0, "0": 1}}, "ground_state": {"method": "r²SCAN", "program": "our DFT code", "energy_above_hull_meV_per_atom": 157, "magnetic_order": "none"}, "notes_on_the_results": {"notes": ["Charges from +1 to −1 were calculated, in a supercell of 72 atoms whose images lie 9.6 Å apart. There, at one mean-value k-point, away from Γ, VASP relaxed eleven defect structures with PBEsol, and then, with r²SCAN, the best at each charge that the defect held. A relaxation stops, often at its first step in the second functional, once it is predicted to gain under 4 meV more in the first or 8 meV in the second, and that gain is counted. One that runs out of steps may have up to 50 meV left. The size correction (after Kumagai and Oba) uses a static permittivity of 9.0 to 10.9 by axis. Of three sites it is on the one that is lowest at a charge of +1, by 0.21 and 0.23 eV in PBEsol. Its other charges were started only there, and on another site its levels may differ.", "Aligned by the mean electrostatic potential, HSE06's valence-band top lies 0.70 eV below r²SCAN's, and its conduction-band bottom 0.05 eV above r²SCAN's, whose gap is 4.28 eV with the supercell's settings. Unless it is said below, a deep level stays put while those edges move, so its depth changes by that edge's shift.", "It isn't known whether the defect can turn negative.", "At a charge of +1, it has 4 N at 1.74 to 1.82 Å, where Al had 4 N at 1.86 to 1.96 Å. At a charge of 0 the defect has the localised electron. It is shared by two Sc, which close from 3.21 to 3.04 Å and hold 32% and 28% of its orbital.", "These energies put the crystal 157 meV per atom above its competing phases of other formulas, so it is taken as level with them, which narrows the chemical potentials' range or fixes them.", "The following capture's numbers are only for information, and aren't settled, since the energy of one of its two charges isn't. At a charge of 0 the defect can capture a hole from the valence-band top, which frees 4.26 eV. The atoms then move, by 1.5 amu^½ Å in mass-weighted distance, and give 0.85 eV to phonons, so the emission peaks at 3.40 eV. Of that relaxation, 0.20 eV is the correction for the cell's size, mostly for the ions' polarisation beyond it. The motion and its forces are only those within the cell. By the forces that set off that motion, the phonons' mean energy is 73 meV, and so the Huang–Rhys factor is 12. That makes the band 0.59 eV wide at half its height in the cold, and 0.62 eV at 300 K. The two states' parabolas cross 3.4 eV up, which is the classical barrier to capture without light. Any error in HSE06's gap passes into these energies.", "At a charge of 0 the electron is loosely trapped. In our tests such ones came out up to 1.1 eV deeper than in HSE06, so that charge's energy and levels aren't settled.", "These numbers aren't settled, and are only for information. With the Fermi level at the valence-band top, the formation energy came out at 1.09 eV at a charge of 0. A localised carrier's energy is from an orbital of the distorted cell without it, and moves with its band edge from r²SCAN to HSE06. Counted from the valence-band top, the runs put the level (+1/0) at 4.25 eV.", "N₂ is taken as no richer than at 1000 K and 1 bar, and all else is at 0 K. With the Fermi level less than 3.16 eV above the valence-band top its energy is below zero, so it would form until it had pushed the Fermi level back. No growth is in equilibrium with so unstable a crystal. Its own atoms' chemical potentials are on average 0.16 eV higher than those that are used, and one element's may be several times that, which would shift the formation energies, but not the levels.", "Only the nearest neighbours are listed, so longer bonds may be left out. HSE06 often makes so wide a gap too narrow, by a few tenths of an eV or, in the widest, by over 2 eV, so levels may lie further from one edge or both than is given, and one just inside the true gap may be missed. The edges' error also passes into the formation energies of charged states, and of those with a shallow or localised carrier."]}, "run_times": {"this_property": ["Our DFT code, r²SCAN single point (8 atoms, 96 k-points): 5 s on 4 vCPUs (AMD EPYC).", "Our DFT code, HSE06 single point with band energies (8 atoms, 72 k-points, bands at 6 k-points): 33 s on 16 vCPUs (AMD EPYC).", "Our DFT code, r²SCAN single point with band energies (8 atoms, 225 k-points, bands at 4 k-points): 9 s on 4 vCPUs (AMD EPYC).", "Our DFT code, r²SCAN DFPT Γ-point phonons, permittivity and Born charges with their ground state (8 atoms, 96 k-points, further k-points of its own for the field's response): 12 s on 16 vCPUs (AMD EPYC).", "pydefect, finite-size charge corrections, 14 runs: 2 to 3 s each on 4 vCPUs (Intel Xeon), summing to 31 s.", "Its runs, timed or not, include those on the perfect crystal, and any on an element, but not those behind its hull of competing phases."]}}